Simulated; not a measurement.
{"formula": "KBiP2Se6", "space_group": "P2_1", "property": "lattice thermal conductivity", "of": {"temperature_K": 600}, "method": {"name": "the phonons' Boltzmann equation with three-phonon, four-phonon and isotope scattering, and wave-like tunnelling between branches, on forces from r²SCAN+rVV10", "program": "The DFT code, phono3py 4.13 and FourPhonon 1.3, with our own scripts for the force constants", "known_error": "In our tests near 300 K, some in PBEsol, crystals that were too anharmonic for this method or had imaginary modes came out at 0.3 to 4 times the measured value."}, "notes": ["An element's sites are numbered in the order in which the structure lists them.", "Wavevectors q are in the reciprocal axes of the conventional cell.", "The vibrations are calculated without spin–orbit coupling, which can shift them with such heavy atoms.", "The remaining notes are on the crystal's structure and ground state.", "Without spin–orbit coupling, the gap in r²SCAN+rVV10 of a compound of Pb, Bi or Po can be far wider than the real one, as it is in PbTe and Bi₂Te₃.", "With spin–orbit coupling a gap in r²SCAN+rVV10 is usually too narrow, so it needn't be nearer the real one than the gap without."], "caution": "Some of these results are doubtful; see the notes after them.", "values": {"conductivity_W_per_m_K": null}, "structure": {"cell": {"a": 6.931, "b": 7.632, "c": 10.211, "beta": 91.35}, "sites": [["K", "2a", 0.1958, 0, 0.4968], ["Bi", "2a", 0.2898, 0.763, 0.9788], ["P", "2a", 0.1898, 0.2887, 0.8215], ["P", "2a", 0.3017, 0.5095, 0.6975], ["Se", "2a", 0.0777, 0.6939, 0.2652], ["Se", "2a", 0.0853, 0.7149, 0.7261], ["Se", "2a", 0.1463, 0.41, 0.0177], ["Se", "2a", 0.3353, 0.4206, 0.5021], ["Se", "2a", 0.4268, 0.0945, 0.8228], ["Se", "2a", 0.4373, 0.1003, 0.1904]], "relaxed_in": "r²SCAN+rVV10", "starting_structure": "a measured one from the Crystallography Open Database"}, "ground_state": {"method": "r²SCAN+rVV10", "program": "dft", "energy_above_hull_meV_per_atom": 0, "magnetic_order": "none"}, "notes_on_the_results": {"notes": ["The conductivity isn't settled, since at 600 K the calculated widths of its phonons are on average 10.1% of their frequencies, and we trust this perturbation theory only up to 8%. The fitted force constants give no imaginary phonon.", "The solution itself came to 0.28 W/(m K), as a mean over directions. That and the figures below may be far off, and count as no values. In our tests, crystals that were too anharmonic mostly came out at 0.4 to 0.9 times their measured conductivities, but CuI at 4 times. The force constants were fitted to the forces in 142 randomly displaced supercells, with Born charges found by perturbation theory with r²SCAN.", "By direction, the solution came to 0.27 W/(m K) along a, 0.31 along b and 0.25 along c, and its principal values are 0.24, 0.28 and 0.31. The lowest lies 28° from c.", "The heat capacity is 1.50 MJ/(m³ K). In displacements as large as classical thermal motion's, the cubic forces are 25% of the harmonic ones. The strongest bonds set that figure, which says little of a loosely held atom. Over all the modes, most of which carry little heat, the phonons' widths are on average 10.1% of their frequencies. Four-phonon collisions make 25% of the scattering of those that carry the heat.", "Half of the heat is carried by phonons below 18 cm⁻¹, and nine tenths below 63, in a spectrum that reaches 522 and whose widest gap runs from 295 to 411. Half is carried by free paths of over 7.8 nm, in modes that hold 0.29% of the heat capacity. Half is carried by phonons that are faster than 1.4 km/s, and half by those that live longer than 4.6 ps. These medians follow whichever modes still carry the heat, so more scattering can raise them.", "By frequency, in steps of 20 cm⁻¹ from zero, the shares of the heat are 56, 29, 4, 3, 1 and 2%, with 5% above 120. By branch, counted from the lowest at each wavevector, the first 6 carry 28, 33, 20, 3, 1 and 1%, and the other 54 together 13%.", "These are the 8 modes with the largest shares of the heat on this mesh of 315 wavevectors, each with its number of equivalent wavevectors, its frequency, speed and lifetime, and their joint share: branch 1 at q = (1/9, 0, 0), ×2, 7 cm⁻¹, 1.5 km/s, 28 ps, 4.5%; branch 3 at q = (0, 0, 1/5), ×2, 16 cm⁻¹, 2.3 km/s, 8.8 ps, 4.2%; branch 2 at q = (1/9, 0, 0), ×2, 9 cm⁻¹, 1.6 km/s, 24 ps, 4.2%; branch 2 at q = (1/9, 1/7, 0), ×4, 15 cm⁻¹, 1.8 km/s, 9.2 ps, 3.9%; branch 1 at q = (0, 1/7, 0), ×2, 9 cm⁻¹, 1.4 km/s, 20 ps, 3.5%; branch 3 at q = (1/9, 0, 0), ×2, 15 cm⁻¹, 2.7 km/s, 6.8 ps, 3.5%; branch 2 at q = (0, 1/7, 0), ×2, 12 cm⁻¹, 1.9 km/s, 11 ps, 3.3%; branch 3 at q = (1/9, 1/7, 0), ×4, 24 cm⁻¹, 2.6 km/s, 3.1 ps, 2.8%. The modes nearest Γ also stand for the longer waves that the mesh misses, so their shares, and those of the lowest frequencies, depend on the mesh. The four-phonon rates are sampled at random, so the lifetime and share of a mode that is scattered mostly that way can be far off.", "It would be 16% higher without four-phonon scattering, the same with one isotope of each element, and the same by relaxation times. Tunnelling between modes gives 60% of it, or 0.16 W/(m K), which is left out of the shares of the heat above. Our own correction for the longest sound waves, which phono3py's mesh samples poorly, gives 8% of the conductivity. In grains of 100 nm, whose walls scatter every phonon, it is 0.26 W/(m K), or 93% as much. That includes 0.16 W/(m K) of tunnelling, which was calculated again with the walls' scattering added to the modes' widths. Of the heat in those grains, tunnelling aside, half is carried below 19 cm⁻¹ and nine tenths below 70, and the lowest three branches carry 79%. With tunnelling, the conductivity within such a grain is 0.26 W/(m K) along a, 0.29 along b and 0.24 along c. Tunnelling isn't calculated again for the mean values without four-phonon scattering and with one isotope of each element, but is held at 0.16 W/(m K).", "By the fitted force constants, the lowest optical mode at Γ is 27 cm⁻¹, with 84% of its kinetic energy on Bi and 12% on Se; and the lowest mode of the waves that double the cell, at q = (0, 0, 1/2), is 19 cm⁻¹, moving the atoms mostly along a, with 50% of its kinetic energy on Se (11% on Se3 and 11% on Se5) and 42% on Bi. Under 40 cm⁻¹ the fit can be off by tens of cm⁻¹, and can hide a weak instability. A mode can be low because its atoms are heavy, so these shares needn't show which atom is held most loosely.", "At 600 K its phonons are strongly damped. Heat then also shifts their frequencies, which is left out, and can change the value by a third or more.", "A separate calculation of its harmonic spectrum, by frozen waves, found no imaginary mode at its own wavevectors."]}, "run_times": {"this_property": ["Drawing of randomly displaced supercells: 3 s on 4 vCPUs (Intel Xeon).", "r²SCAN+rVV10 single point, 146 runs: from 13 s (80 atoms, 4 k-points) to 2.0 min (100 atoms, 9 k-points) on 16 vCPUs, summing to 1.7 h.", "r²SCAN DFPT permittivity and Born charges with their ground state (20 atoms, 36 k-points, further k-points of its own for the field's response): 69 s on 16 vCPUs (Intel Xeon).", "phono3py and FourPhonon, phonon Boltzmann transport with three-phonon scattering and randomly sampled four-phonon processes, after a fit of force constants to given forces (20 atoms, 315 three-phonon q-points): 11 min on 16 vCPUs (AMD EPYC).", "Together these used 31 vCPU-hours."]}}